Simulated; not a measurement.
{"formula": "SrYPd10", "space_group": "Pmmm", "property": "Bader charges", "method": {"name": "r²SCAN, with Bader's analysis of the density", "program": "our DFT code", "known_error": "In our tests on over 100 crystals, our DFT code's and VASP's mean charges of an element differed by 0.01 e in the median, and by about 0.3 e at most, in perchlorates, where our DFT code's match a calculation with all the electrons."}, "notes": ["Sites are numbered by element in the order of the structure's list, and are given only where an element's atoms differ by 0.05 e or more.", "A Bader charge is not an oxidation state: in a salt it's usually smaller, and in an alloy it also counts how the atoms share the space.", "Our own script averages the atoms' charges, and gives any maximum of the density on a bond between two like atoms of a non-metal or metalloid to those atoms.", "Electrons between the atoms, as in an electride, count as an atom's unless the density has a maximum there."], "values": {"mean_charges_e": {"Sr": 1.44, "Y": 1.91, "Pd": -0.33}, "charges_of_unlike_sites_e": {"Pd1": -0.3, "Pd2": -0.31, "Pd3": -0.39, "Pd4": -0.37, "Pd5": -0.3}, "mean_basin_volumes_Å3": {"Sr": 17.8, "Y": 15.7, "Pd": 18.4}}, "structure": {"cell": {"a": 4.446, "b": 5.315, "c": 9.212}, "sites": [["Sr", "1a", 0, 0, 0], ["Y", "1g", 0, 0.5, 0.5], ["Pd", "1d", 0.5, 0, 0.5], ["Pd", "1f", 0.5, 0.5, 0], ["Pd", "2q", 0, 0, 0.341], ["Pd", "2r", 0, 0.5, 0.1787], ["Pd", "4v", 0.5, 0.2519, 0.2547]], "relaxed_in": "r²SCAN", "starting_structure": "a calculated one from the Alexandria database"}, "ground_state": {"method": "r²SCAN", "program": "our DFT code", "energy_above_hull_meV_per_atom": 34, "magnetic_order": "none"}, "run_times": {"this_property": ["Our DFT code, r²SCAN single point with Bader charges (12 atoms, 392 k-points): 58 s on 4 vCPUs (Intel Xeon)."]}}